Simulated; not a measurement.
{"formula": "SbCl4F", "space_group": "I-4", "property": "orbital make-up of the electronic states", "method": {"name": "r²SCAN+rVV10, with Löwdin's projections of the states", "program": "our DFT code", "known_error": "In our tests on 61 crystals, our DFT code and VASP agreed within 0.05 eV on a centre and 1 point on a share nine times in ten, but another choice of orbitals often changes a share by 10 to 60% of itself, and typically moves a centre by 0.1 eV, or by 0.3 for an early metal's d and 0.7 for a metal's p."}, "notes": ["Our DFT code projects the states on free atoms' orbitals, made orthogonal by Löwdin's method, and our own script averages over energy, so counts and shares are approximate.", "A shell's centre is the mean energy of the middle 80% of its filled states, over all its element's atoms, and its marks are the means around their 10% and 90% points. Its count includes its share of the bonds, so a formally empty shell has one too.", "What a shell has below the lowest energy that is counted, as in the 2s bands of N, O and F, is left out, so its count can be short.", "Energies are from the valence-band top, and states are counted down to −12 eV, or −17 for Sb 5s. A shell may have gaps between its marks, so its centre is a mean and needn't be a level. Weight in a distant band can pull a mark far out, and the centre too.", "The shares of the highest filled and the lowest empty state are means over any states that are degenerate with them. Those within 0.3 eV can differ, since a flatter band nearby can outweigh that state.", "The rest of the states lies in shells that aren't named, such as most elements' outer s, or in no orbital, as between the atoms.", "These states are calculated without spin–orbit coupling, which would split Sb 5p."], "caution": "The crystal's structure or ground state is in some doubt; see the notes after the results.", "values": {"filled_shells": {"Sb 5s": {"electrons_per_atom": 1.2, "centre_eV": -10.14, "lower_mark_eV": -15.0, "upper_mark_eV": -6.0}, "Sb 5p": {"electrons_per_atom": 1.3, "centre_eV": -4.04, "lower_mark_eV": -6.2, "upper_mark_eV": -2.1}, "Cl 3p": {"electrons_per_atom": 5.3, "centre_eV": -1.2, "lower_mark_eV": -3.7, "upper_mark_eV": -0.2}, "F 2p": {"electrons_per_atom": 5.6, "centre_eV": -4.23, "lower_mark_eV": -7.1, "upper_mark_eV": -2.3}}, "shares_within_0.3_eV_of_the_valence_band_top_percent": {"Cl 3p": 99, "F 2p": 1, "the rest": 1}, "shares_within_0.3_eV_of_the_conduction_band_bottom_percent": {"Cl 3p": 56, "Sb 5s": 33, "Sb 5p": 4, "the rest": 6}, "shares_of_the_highest_filled_state_percent": {"Cl 3p": 99}, "shares_of_the_lowest_empty_state_percent": {"Cl 3p": 55, "Sb 5s": 35, "Sb 5p": 4, "the rest": 6}}, "structure": {"cell": {"a": 12.776, "c": 7.778}, "sites": [["Sb", "8g", 0.0485, 0.2245, 0.0314], ["Cl", "8g", 0.0419, 0.1696, 0.3155], ["Cl", "8g", 0.0373, 0.2303, 0.7349], ["Cl", "8g", 0.0581, 0.6313, 0.0713], ["Cl", "8g", 0.2002, 0.7122, 0.4529], ["F", "8g", 0.0798, 0.8775, 0.01]], "relaxed_in": "r²SCAN+rVV10", "starting_structure": "a calculated one from the Materials Project"}, "ground_state": {"method": "r²SCAN+rVV10", "program": "our DFT code", "energy_above_hull_meV_per_atom": 0, "magnetic_order": "none"}, "notes_on_the_results": {"notes": ["The remaining notes are on the crystal's structure and ground state.", "In our tests on crystals of molecules, so narrow a gap in r²SCAN+rVV10 was typically 25 to 40% narrower than HSE06's, which may itself be too narrow."]}, "run_times": {"this_property": ["Our DFT code, r²SCAN+rVV10 single point with density of states (24 atoms, 4×4×4 k-mesh, 9×9×9 k-mesh for the density of states): 2.4 min on 16 vCPUs (AMD EPYC)."]}}